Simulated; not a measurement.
{"formula": "GaAlSb2", "space_group": "R3m", "property": "point defect", "of": {"defect": "interstitial Sb"}, "method": {"name": "HSE06 supercell at one k-point, with the atoms held where r²SCAN+rVV10 left them after a search in PBEsol, and corrected for its size", "program": "VASP 6.6.1, with our DFT code for the band gap and the permittivities, and pydefect 0.10.1 for the correction", "known_error": "This sort of defect wasn't checked systematically, but donors' levels deeper than 0.1 eV were 0.3 eV from measured ones on average, and anion vacancies' 0.5 eV."}, "notes": ["Charges from +1 to −3 were calculated, in a supercell of 48 atoms whose images lie 11.5 Å apart. There, at one mean-value k-point, away from Γ, VASP relaxed 17 defect structures with PBEsol, and then, with r²SCAN+rVV10, the best at each charge that the defect held. A relaxation stops, often at its first step in the second functional, once it is predicted to gain under 4 meV more in the first or 8 meV in the second, and that gain is counted. One that runs out of steps may have up to 50 meV left. The size correction (after Kumagai and Oba) uses a static permittivity of 13.6 to 13.8 by axis.", "Only its likeliest places were calculated, so a lower one may have been missed. Only the nearest neighbours are listed, so longer bonds may be left out.", "The remaining notes are on the crystal's structure and ground state.", "Without spin–orbit coupling, a narrow gap in r²SCAN+rVV10 of a compound of Sb, Te, Hg or Tl can be too wide as well as too narrow.", "With spin–orbit coupling a gap in r²SCAN+rVV10 is usually too narrow, so it needn't be nearer the real one than the gap without."], "caution": "Some of these results are doubtful; see the notes after them.", "values": {"host_band_gap_eV": 1.05, "stable_charges": [1, -1], "further_charges_may_be_stable": true, "transition_levels": [{"charges": "+1/-1", "above_valence_band_eV": 0.67, "below_conduction_band_eV": 0.38}]}, "structure": {"cell": {"a": 4.338, "c": 21.234}, "sites": [["Ga", "3a", 0, 0, 0], ["Al", "3a", 0, 0, 0.4997], ["Sb", "3a", 0, 0, 0.1246], ["Sb", "3a", 0, 0, 0.6253]], "relaxed_in": "r²SCAN+rVV10", "starting_structure": "a calculated one from the Materials Project"}, "ground_state": {"method": "r²SCAN+rVV10", "program": "our DFT code", "energy_above_hull_meV_per_atom": 3, "magnetic_order": "none"}, "notes_on_the_results": {"notes": ["VASP then ran HSE06 on three of the defect's structures and on the perfect cell, with the atoms held. Those are the states that were stable in r²SCAN or might become so, and the hybrid hasn't tested any other charge. The valence-band top is the perfect cell's highest level, moved by r²SCAN's step from its k-point to the true top, and the gap of 1.0 eV is HSE06's by our DFT code. These values leave out spin–orbit coupling, which narrows the ground state's gap by 0.21 eV.", "As the Fermi level rises through the gap, the defect's charge goes from +1 to −1. (+1/−1) lies 0.67 eV above the valence-band top and 0.38 eV below the conduction-band bottom. It takes more than one electron at once, but there the charge 0 lies 0.02 eV higher, so near that a negative U isn't shown.", "Counting from the valence-band top, the study from r²SCAN+rVV10's energies, in the same gap, has (+1/0) at 0.55 eV; (0/−1) at 0.59 eV.", "At a charge of −1, it has 3 Al at 2.53 to 2.80 Å and 1 Sb at 2.80 Å, and one Sb atom has moved 1.5 Å away from it. At a charge of +1, it has 1 Ga at 2.51 Å and 2 Sb at 2.76 to 2.84 Å, and one Ga atom has moved 1.1 Å away from it.", "At a charge of −3 at least one starting structure didn't settle, or rearranged the whole cell, and is left out. Not every starting structure settled in the search for a distortion that traps an electron at a charge of +1, so a lower state at a charge of 0 may have been missed."]}, "run_times": {"this_property": ["Our DFT code, r²SCAN single point, 2 runs (4 atoms): 5 s (108 k-points) and 8 s (392 k-points) on 4 vCPUs (AMD EPYC).", "Our DFT code, r²SCAN single point with band energies, 4 runs (4 atoms, 196 k-points): from 6 s (bands at 4 k-points) to 12 s (bands at 98 k-points) on 4 vCPUs, summing to 32 s.", "Our DFT code, HSE06 single point with band energies (4 atoms, 108 k-points, bands at 1 k-point): 20 s on 16 vCPUs (AMD EPYC).", "Our DFT code, r²SCAN DFPT Γ-point phonons, permittivity and Born charges with their ground state (4 atoms, 392 k-points, further k-points of its own for the field's response): 2.6 min on 4 vCPUs (Intel Xeon 6975P-C).", "pydefect, finite-size charge corrections, 21 runs: 2 to 3 s each on 4 vCPUs, summing to 45 s.", "Its runs, timed or not, include those on the perfect crystal, and the semilocal search for the defect's structures."]}}